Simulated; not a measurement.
{"formula": "Co2RhSe6", "space_group": "C2/m", "property": "electric field gradients and quadrupole couplings", "method": {"name": "r²SCAN", "program": "dft", "known_error": "In our tests on 74 crystals, 83 quadrupole couplings of various elements lay typically 10% from the measured ones, and within 25% four times in five, though small ones can be far off."}, "notes": ["The gradients are for atoms at rest. Vzz is the tensor's principal value of largest size. A coupling is the size of eQVzz/h, for the isotope's tabulated quadrupole moment Q (Stone, IAEA, INDC(NDS)-0833, 2021). A site's number counts its element's sites in the structure's order."], "caution": "Some of these results are doubtful; see the notes after them.", "values": {"sites": {"Co": {"Vzz_1e21_V_per_m2": 1.99, "asymmetry": 0.79, "Vzz_axis": "towards a neighbouring Se", "isotope": "59Co", "quadrupole_coupling_size_MHz": 20.2, "highest_NQR_line_MHz": 4.05}, "Rh": {"Vzz_1e21_V_per_m2": 3.83, "asymmetry": 0.02}, "Se1": {"Vzz_1e21_V_per_m2": 10.0, "asymmetry": 0.82}, "Se2": {"Vzz_1e21_V_per_m2": 19.2, "asymmetry": 0.13}, "Se3": {"Vzz_1e21_V_per_m2": 26.7, "asymmetry": 0.19}}}, "structure": {"cell": {"a": 17.998, "b": 3.595, "c": 4.999, "beta": 90.51}, "sites": [["Co", "4i", 0.3399, 0, 0.4823], ["Rh", "2a", 0, 0, 0], ["Se", "4i", 0.125, 0, 0.7933], ["Se", "4i", 0.2153, 0, 0.2761], ["Se", "4i", 0.4548, 0, 0.6985]], "relaxed_in": "r²SCAN", "starting_structure": "a calculated one from the Open Quantum Materials Database"}, "ground_state": {"method": "r²SCAN", "program": "dft", "energy_above_hull_meV_per_atom": 16, "magnetic_order": "none"}, "notes_on_the_results": {"notes": ["By Löwdin's projections, Co's d orbitals hold 7.86 electrons, and dxy + dx²−y² − (dxz + dyz)/2 − dz² is +0.01, with z along the axis of Vzz. These counts move charge from anions to cations, so they compare only between sites with like neighbours, and to about 0.03 electron. A positive imbalance makes Vzz more positive, but uneven p orbitals, which aren't counted, often outweigh it.", "At Rh, Se1, Se2 and Se3, a coarser mesh of k-points may change the gradient by up to a quarter, or by 0.04 × 10²¹ V/m² where it is small.", "Where the asymmetry is near 1, Vzz's sign and axis say little."]}, "run_times": {"this_property": ["r²SCAN single point with electric field gradients, 2 runs (9 atoms): 21 s (1,188 k-points) and 49 s (2,500 k-points) on 16 vCPUs (AMD EPYC).", "r²SCAN single point (9 atoms, 540 k-points): 14 s on 16 vCPUs (AMD EPYC).", "Together these used 22 vCPU-minutes."]}}